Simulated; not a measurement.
{"formula": "C8H14CdCl2N6O2", "space_group": "P-1", "property": "orbital make-up of the electronic states", "method": {"name": "r²SCAN+rVV10, with Löwdin's projections of the states", "program": "our DFT code", "known_error": "In our tests on 61 crystals, our DFT code and VASP agreed within 0.05 eV on a centre and 1 point on a share nine times in ten, but another choice of orbitals often changes a share by 10 to 60% of itself, and typically moves a centre by 0.1 eV, or by 0.3 for an early metal's d and 0.7 for a metal's p."}, "notes": ["Our DFT code projects the states on free atoms' orbitals, made orthogonal by Löwdin's method, and our own script averages over energy, so counts and shares are approximate.", "A shell's centre is the mean energy of the middle 80% of its filled states, over all its element's atoms, and its marks are the means around their 10% and 90% points. Its count includes its share of the bonds, so a formally empty shell has one too.", "What a shell has below the lowest energy that is counted, as in the 2s bands of N, O and F, is left out, so its count can be short.", "In our tests against measurement (in arXiv:1505.05245 and arXiv:2007.11150), r²SCAN put the d states of Zn and Cd 1.6 to 3.2 eV too high.", "Energies are from the valence-band top, and states are counted down to −12 eV, or −17 for Cd 4d. A shell may have gaps between its marks, so its centre is a mean and needn't be a level. Weight in a distant band can pull a mark far out, and the centre too.", "The shares of the highest filled and the lowest empty state are means over any states that are degenerate with them. Those within 0.3 eV can differ, since a flatter band nearby can outweigh that state.", "The rest of the states lies in shells that aren't named, such as most elements' outer s, or in no orbital, as between the atoms. Most metals' empty p shells aren't projected on, so their neighbours' counts and shares take in part of that weight.", "The remaining notes are on the crystal's structure and ground state.", "In a crystal of molecules, the gap in r²SCAN+rVV10 was typically 35 to 45% narrower than by G₀W₀ in our tests."], "values": {"filled_shells": {"Cd 4d": {"electrons_per_atom": 10.0, "centre_eV": -6.62, "lower_mark_eV": -7.2, "upper_mark_eV": -5.3}, "C 2p": {"electrons_per_atom": 2.4, "centre_eV": -5.51, "lower_mark_eV": -8.9, "upper_mark_eV": -2.9}, "O 2p": {"electrons_per_atom": 4.7, "centre_eV": -2.94, "lower_mark_eV": -6.5, "upper_mark_eV": -0.4}, "N 2p": {"electrons_per_atom": 3.7, "centre_eV": -4.67, "lower_mark_eV": -9.3, "upper_mark_eV": -0.4}, "H 1s": {"electrons_per_atom": 0.6, "centre_eV": -5.62, "lower_mark_eV": -9.0, "upper_mark_eV": -2.5}, "Cl 3p": {"electrons_per_atom": 5.7, "centre_eV": -1.1, "lower_mark_eV": -2.6, "upper_mark_eV": -0.4}}, "shares_within_0.3_eV_of_the_valence_band_top_percent": {"N 2p": 56, "Cl 3p": 13, "O 2p": 12, "H 1s": 9, "C 2p": 7, "Cd 4d": 1, "the rest": 2}, "shares_within_0.3_eV_of_the_conduction_band_bottom_percent": {"C 2p": 52, "O 2p": 16, "N 2p": 15, "H 1s": 11, "the rest": 6}, "shares_of_the_highest_filled_state_percent": {"N 2p": 66, "O 2p": 11, "H 1s": 11, "C 2p": 6, "Cl 3p": 4, "the rest": 2}, "shares_of_the_lowest_empty_state_percent": {"C 2p": 51, "O 2p": 16, "N 2p": 15, "H 1s": 12, "the rest": 6}}, "structure": {"cell": {"a": 7.147, "b": 8.407, "c": 12.171, "alpha": 71.71, "beta": 79.45, "gamma": 73.71}, "sites": [["Cd", "2i", 0.2387, 0.276, 0.2228], ["C", "2i", 0.0406, 0.8131, 0.1656], ["C", "2i", 0.0338, 0.2498, 0.0074], ["C", "2i", 0.2158, 0.3161, 0.52], ["C", "2i", 0.2914, 0.8964, 0.3792], ["C", "2i", 0.2937, 0.1863, 0.8773], ["C", "2i", 0.3553, 0.209, 0.9828], ["C", "2i", 0.4278, 0.0391, 0.6272], ["C", "2i", 0.4337, 0.7318, 0.4364], ["O", "2i", 0.1204, 0.911, 0.3676], ["O", "2i", 0.4767, 0.8097, 0.9971], ["N", "2i", 0.0847, 0.2041, 0.9085], ["N", "2i", 0.1473, 0.7127, 0.9425], ["N", "2i", 0.1915, 0.2518, 0.0548], ["N", "2i", 0.3011, 0.9416, 0.6491], ["N", "2i", 0.387, 0.0264, 0.3407], ["N", "2i", 0.3922, 0.2073, 0.5716], ["H", "2i", 0.0464, 0.7095, 0.2468], ["H", "2i", 0.018, 0.0632, 0.8148], ["H", "2i", 0.1211, 0.2381, 0.5148], ["H", "2i", 0.1359, 0.4044, 0.5715], ["H", "2i", 0.1707, 0.6694, 0.871], ["H", "2i", 0.1889, 0.8083, 0.1226], ["H", "2i", 0.1583, 0.99, 0.6335], ["H", "2i", 0.2659, 0.7153, 0.9762], ["H", "2i", 0.2574, 0.3908, 0.4322], ["H", "2i", 0.3231, 0.2899, 0.8001], ["H", "2i", 0.3462, 0.8136, 0.6893], ["H", "2i", 0.3786, 0.6772, 0.5266], ["H", "2i", 0.3677, 0.0599, 0.8646], ["H", "2i", 0.458, 0.6362, 0.3879], ["Cl", "2i", 0.0974, 0.61, 0.7001], ["Cl", "2i", 0.455, 0.4584, 0.2177]], "relaxed_in": "r²SCAN+rVV10", "starting_structure": "a measured one from the Crystallography Open Database"}, "ground_state": {"method": "r²SCAN+rVV10", "program": "our DFT code", "energy_above_hull_meV_per_atom": 132, "magnetic_order": "none"}, "notes_on_the_results": {"notes": ["The remaining notes are on the crystal's structure and ground state.", "Its volume ends 7% smaller than in the measured structure from which it began. The calculation leaves out thermal and zero-point expansion."]}, "run_times": {"this_property": ["Our DFT code, r²SCAN+rVV10 single point with density of states (66 atoms, 48 k-points, 280-point k-mesh for the density of states): 4.0 min on 16 vCPUs (Intel Xeon)."]}}